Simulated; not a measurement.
{"formula": "Sr2EuPaO6", "space_group": "C2/m", "property": "magnetic ground state among collinear orders", "method": {"name": "r²SCAN", "program": "dft", "known_error": "On compounds whose moments are Eu's in our tests, it told rightly whether a magnet has a net moment or is an antiferromagnet in 40 of 65, gave a net moment to 25 of the 51 antiferromagnets, and gave moments to all 6 that have no magnetic order. Its competing phases and elements may have used any of our builds. Put on one zero, their energies agreed within 0.13 meV per atom in nine of ten, but about one magnetic run in fifty ended in another state."}, "notes": ["The moments are spins alone, and a site's is that within a sphere whose radius is about 0.4 of its atom's shortest bond.", "The values with spin–orbit coupling rest on a further run, with no atom moved and the spins started along c. All the others leave it out.", "Few compounds of Pa have been made, so a missing competing phase is likelier than usual.", "r²SCAN puts Eu's filled 4f levels too high, which narrows the gap of a compound of divalent Eu or closes it, and its volume can be 5% too small. It also binds trivalent Eu too weakly, by about 0.6 eV for each Eu atom beyond its usual error, in our test against measurement.", "Beside the open 4f shell of trivalent Ce, Eu or Yb, the gap in r²SCAN usually opens at the 4f levels, and was 4 to 8 times too narrow in our tests on five oxides."], "caution": "Some of these results are doubtful; see the notes after them.", "values": {"magnetic_order": "ferromagnetic", "kind_of_order_is_decided_in_this_method": false, "net_moment_μB_per_formula_unit": 6.0, "magnetisation_T": 0.43, "site_moments_μB": {"Eu": 5.94}, "with_spin_orbit": {"sizes_of_spin_moments_μB": {"Eu": 5.91}, "net_spin_moment_μB_per_formula_unit": 5.98}, "without_it_on_the_same_k_points": {"sizes_of_spin_moments_μB": {"Eu": 5.94}, "net_spin_moment_μB_per_formula_unit": 6.0}, "list_of_orders": [{"order": "parallel spins", "energy_meV_per_magnetic_atom": 0}, {"order": "spins opposed in half of the Eu–Eu pairs at 6.10 Å", "energy_meV_per_magnetic_atom": 0.4}, {"order": "spins opposed in 2/3 of the Eu–Eu pairs at 6.10 Å", "energy_meV_per_magnetic_atom": 0.5}]}, "structure": {"cell": {"a": 10.563, "b": 6.098, "c": 6.106, "beta": 125.11}, "sites": [["Sr", "4i", 0.249, 0, 0.725], ["Eu", "2a", 0, 0, 0], ["Pa", "2d", 0, 0.5, 0.5], ["O", "4i", 0.2623, 0, 0.1453], ["O", "8j", 0.0676, 0.2539, 0.3259]], "relaxed_in": "r²SCAN", "starting_structure": "a guess, made by putting other elements into a structure that a learned potential had relaxed, and scaling its cell"}, "ground_state": {"method": "r²SCAN", "program": "dft", "energy_above_hull_meV_per_atom": 11}, "notes_on_the_results": {"notes": ["By their coarse meshes of k-points, the list's energies can be several meV off.", "The lowest orders that were compared lie within 1 meV per magnetic atom of each other, so in this method the crystal would order only below about 10 K, if at all, unless other pairs of spins couple more strongly.", "Its Eu has a moment of about 6 μB, which marks it as trivalent, or nearly so. The real trivalent ion has no moment in its ground state, since its orbital moment, which is left out here, cancels its spin. r²SCAN also puts its one empty majority-spin 4f level at or just above the Fermi level, which closes any real gap or makes it far too narrow.", "The magnetic order is undecided, since the lowest states are too close to rank with confidence. One of them has opposed spins and no net moment, and the values are for another.", "This is the lowest state found from six collinear starts. The list's distances and energies, per Eu, are from rougher runs with fewer k-points, on the structure relaxed from parallel spins. With the full k-points, and relaxed only where that promised a gain, the best other state lies 0.4 meV per Eu higher. The gap depends on the order: in r²SCAN and on the same k-points, another state, with opposed spins and no net moment, has a gap that is 0.10 eV wider. In the rougher runs, an opposed order at +1.0 meV per Eu has a gap in r²SCAN that is 0.18 eV wider than parallel spins'."]}}